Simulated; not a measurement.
{"formula": "WPd7", "space_group": "I4/mmm", "property": "plasma frequency and Fermi velocity", "method": {"name": "r²SCAN", "program": "The DFT code and BoltzTraP2 26.3.1", "known_error": "In our tests on 28 metals, its plasma frequencies missed the measured ones by 13% in the median and were mostly too high, most of all in the magnets Fe and FeSn, at 1.7 and 2.6 times the measured."}, "notes": ["BoltzTraP2 interpolated the bands from 1066 irreducible k-points. The sums over the Fermi surface are at 300 K, without spin–orbit coupling. The plasma frequency is Drude's, unscreened. All electrons are taken to have one mean free path λ, which isn't calculated. Correlations that make electrons heavier are left out."], "values": {"plasma_frequency_eV": 3.84, "rms_fermi_velocity_1e5_m_per_s": 3.36, "resistivity_times_mean_free_path_1e-16_ohm_m2": 13.1, "lowest_plasma_frequency_eV": 3.8, "highest_plasma_frequency_eV": 3.86, "resistivity_times_mean_free_path_along_best_axis_1e-16_ohm_m2": 13.0, "resistivity_times_mean_free_path_along_worst_axis_1e-16_ohm_m2": 13.5}, "structure": {"cell": {"a": 3.926, "c": 15.467}, "sites": [["W", "2a", 0, 0, 0], ["Pd", "2b", 0, 0, 0.5], ["Pd", "4e", 0, 0, 0.2523], ["Pd", "8g", 0, 0.5, 0.1197]], "relaxed_in": "r²SCAN", "starting_structure": "a calculated one from the Alexandria database"}, "ground_state": {"method": "r²SCAN", "program": "dft", "energy_above_hull_meV_per_atom": 48, "magnetic_order": "none"}, "notes_on_the_results": {"notes": ["The plasma frequency is 3.86 eV in the ab plane and 3.80 along c, with a root mean square of 3.84. On their own k-mesh, these sums have 0.74 states per eV and atom at the Fermi level.", "The resistivity times λ is 13.0 × 10⁻¹⁶ Ω m² in the ab plane and 13.5 along c, with a harmonic mean of 13.1."]}, "run_times": {"this_property": ["r²SCAN single point with band energies, 2 runs (8 atoms, 400 k-points): 15 s (bands at 65 k-points) and 24 s (bands at 161 k-points) on 4 vCPUs (AMD EPYC).", "r²SCAN single point with band energies, 5 runs (8 atoms, 400 k-points): from 13 s (bands at 320 k-points) to 25 s (bands at 1,066 k-points) on 16 vCPUs, summing to 85 s.", "BoltzTraP2, band interpolation and Boltzmann transport, 4 runs (8 atoms): from 5 s (8 bands, 65 irreducible k-points) to 15 s (9 bands, 1,066 irreducible k-points) on 4 vCPUs (AMD EPYC), summing to 35 s.", "Together these used 28 vCPU-minutes."]}}